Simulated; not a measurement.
{"formula": "KNaRuF6", "space_group": "P-31c", "property": "refractive index and optical absorption", "method": {"name": "r²SCAN by independent particles, moved to HSE06's gap, without excitons, local fields, phonons or spin–orbit coupling", "program": "dft", "known_error": "We have no test on magnets, and in our tests on 54 other crystals with direct gaps over 1.2 eV, it missed the refractive index measured below the gap by 3% on average."}, "notes": ["The onsets share the error of HSE06's gap. In our one test on a magnet of a 4d or 5d metal HSE06's gap was about 2 eV wider than the measured one, and in 44 magnetic insulators of 3d metals it missed by 0.7 eV on average.", "The remaining notes are on the crystal's structure and ground state.", "r²SCAN can choose the wrong magnetic order, or give one to a crystal that really has none."], "caution": "Some of these results are doubtful; see the notes after them.", "values": {"refractive_index_at_long_wavelengths": 1.47, "electronic_permittivity": 2.17, "refractive_index_at_589_nm": 1.49, "refractive_index_at_589_nm_by_polarisation": {"across c": 1.5, "along c": 1.48}, "birefringence_at_long_wavelengths": 0.017, "birefringence_at_589_nm": 0.022, "abbe_number": null, "onset_of_direct_absorption_at_1_per_μm_eV": 2.57, "onset_above_band_gap_eV": 0.07, "onset_of_direct_absorption_at_10_per_μm_eV": 6.4, "direct_absorption_at_589_nm_per_μm": 0, "efficiency_of_an_ideal_solar_cell_0.5_μm_thick_by_direct_absorption_percent": 2.5}, "structure": {"cell": {"a": 5.656, "c": 10.941}, "sites": [["K", "2b", 0, 0, 0], ["Na", "2c", "1/3", "2/3", 0.25], ["Ru", "2d", "2/3", "1/3", 0.25], ["F", "12i", 0.0487, 0.391, 0.6496]], "relaxed_in": "r²SCAN", "starting_structure": "a calculated one from the Alexandria database"}, "ground_state": {"method": "r²SCAN", "program": "dft", "energy_above_hull_meV_per_atom": 21, "magnetic_order": "ferromagnetic", "kind_of_order_is_decided_in_this_method": false}, "notes_on_the_results": {"notes": ["Every transition is moved up by 1.83 eV, which makes the least direct gap 2.49 eV, as in HSE06. That is also its band gap.", "The transition across r²SCAN's least direct gap, at M, is forbidden or nearly so: its Kane energy 2|p|²/m is under 0.01 eV. No transition at that point up to 3.0 eV higher has a mean Kane energy of 1 eV.", "The polarisations' onsets lie close together: their spread, from where one reaches 1 per μm to where all do, is 0.02 eV.", "Up to 9 eV, the mean ε₂, smoothed by 0.1 eV, has peaks of 3.0 at 6.8 eV and 0.43 at 7.7 eV.", "The mean index rises by 0.0619 from 656 to 486 nm, for an Abbe number of 7.9, which doesn't count, since the crystal absorbs at or near those wavelengths.", "Sunlight (AM1.5G) offers 6.3 mA/cm² above the band gap of 2.49 eV, of which a film 500 nm thick on a mirror, with no reflection at its front, absorbs 1.3. With only the radiative loss of a perfect absorber with that gap, a film's efficiency would be 2.5%. That is as uncertain as the absorption near the edge.", "The shift exceeds the gap that it corrects, so the strength of the absorption near the edge is uncertain. Where that absorption is strong, the index is uncertain too, even at long wavelengths. In a magnet one shift for all transitions is crude, and those within an ion's own shell, which colour many such crystals, are missing. Its magnetic order, with its orbitals, has less symmetry than the given structure, and so adds to any difference between polarisations. Domains, or warmth, would average that part out.", "The order of its spins splits polarisations that the given structure makes alike, so the spread of the onsets is unsure, and the birefringence may owe something to that order.", "The remaining notes are on the crystal's structure and ground state.", "The magnetic order is undecided, since the lowest states are too close to rank with confidence.", "A distortion to a lower symmetry strains the crystal by up to 0.8% and shifts atoms by up to 0.03 Å, which is averaged out in the structure that is given.", "Without a U, the gap in r²SCAN of a compound with moments on an open d shell can be several times too narrow.", "The ground state leaves out spin–orbit coupling, which is strong on Ru, and can change or remove the moments, and with them the order and any gap."]}, "run_times": {"this_property": ["HSE06 single point with band energies (18 atoms, 30 k-points, bands at 5 k-points, spin-polarised): 71 s on 16 vCPUs (Intel Xeon).", "r²SCAN single point with independent-particle optics (18 atoms, 147 k-points, 150 bands, k·p interpolation between the k-points, spin-polarised): 41 s on 16 vCPUs (AMD EPYC).", "r²SCAN single point with independent-particle optics (18 atoms, 147 k-points, 1 k-point for the optics, 35 empty bands, spin-polarised): 43 s on 16 vCPUs (AMD EPYC).", "Together these used 41 vCPU-minutes."]}}